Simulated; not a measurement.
{"formula": "ScTiRuIr", "space_group": "F-43m", "property": "Mössbauer parameters", "of": {"nucleus": "193Ir"}, "method": {"name": "r²SCAN", "program": "dft", "known_error": "In our tests its isomer shifts missed 7 measured ones by 0.12 mm/s on average, of a range of 2.5, but none was in an alloy."}, "notes": ["The parameters are for atoms at rest. They are calculated with harder PAW data than usual. Velocities are for the γ ray of 73 keV.", "The isomer shift is against Ir metal, from the density at the nucleus by a straight line that is fitted to the measured shifts of 7 sites. So few sites make the known error itself unsure, and five of them are complex ions, which we calculated in salts of our own choice.", "The values leave out spin–orbit coupling."], "structure": {"cell": {"a": 6.273}, "sites": [["Sc", "4a", 0, 0, 0], ["Ti", "4b", 0.5, 0.5, 0.5], ["Ru", "4c", 0.25, 0.25, 0.25], ["Ir", "4d", 0.75, 0.75, 0.75]], "relaxed_in": "r²SCAN", "starting_structure": "a calculated one from the Alexandria database"}, "values": {"sites": {"Ir": {"isomer_shift_mm_per_s": 1.44, "quadrupole_splitting_mm_per_s": 0}}}, "ground_state": {"method": "r²SCAN", "program": "dft", "energy_above_hull_meV_per_atom": 48, "magnetic_order": "none"}, "notes_on_the_results": {"notes": ["By Löwdin's projections, Ir's d orbitals hold 8.02 electrons. These counts move charge from anions to cations, so they compare only between sites with like neighbours, and to about 0.03 electron."]}, "run_times": {"this_property": ["r²SCAN single point with electric field gradients, 2 runs (4 atoms, 800 eV cutoff): 40 s (19×19×19 k-mesh) and 68 s (25×25×25 k-mesh) on 4 vCPUs (AMD EPYC).", "r²SCAN single point (4 atoms, 15×15×15 k-mesh): 14 s on 4 vCPUs (AMD EPYC).", "Together these used 8.1 vCPU-minutes."]}}